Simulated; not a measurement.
{"formula": "V4FeRu", "space_group": "P4/mmm", "property": "Bader charges", "method": {"name": "r²SCAN, with Bader's analysis of the density", "program": "our DFT code", "known_error": "In our tests on over 100 crystals, our DFT code's and VASP's mean charges of an element differed by 0.01 e in the median, and by about 0.3 e at most, in perchlorates, where our DFT code's match a calculation with all the electrons."}, "notes": ["Sites are numbered by element in the order of the structure's list, and are given only where an element's atoms differ by 0.05 e or more.", "A Bader charge is not an oxidation state: in a salt it's usually smaller, and in an alloy it also counts how the atoms share the space.", "Our own script averages the atoms' charges, and gives any maximum of the density on a bond between two like atoms of a non-metal or metalloid to those atoms.", "Electrons between the atoms, as in an electride, count as an atom's unless the density has a maximum there.", "The remaining notes are on the crystal's structure and ground state.", "r²SCAN puts the magnetic metals Cr, Fe and Co too low in energy beside many of their compounds, so one that has been made can seem unstable, most of all where that element is among its competing phases.", "r²SCAN can give a metal moments that are too large, or that the real one lacks, and can choose the wrong order."], "caution": "The crystal's structure or ground state is in some doubt; see the notes after the results.", "structure": {"cell": {"a": 2.96, "c": 8.917}, "sites": [["V", "2g", 0, 0, 0.3292], ["V", "2h", 0.5, 0.5, 0.162], ["Fe", "1a", 0, 0, 0], ["Ru", "1d", 0.5, 0.5, 0.5]], "relaxed_in": "r²SCAN", "starting_structure": "a calculated one from the Alexandria database"}, "values": {"mean_charges_e": {"V": 0.53, "Fe": -0.86, "Ru": -1.27}, "charges_of_unlike_sites_e": {"V1": 0.58, "V2": 0.49}, "mean_basin_volumes_Å3": {"V": 11.3, "Fe": 14.8, "Ru": 18.1}}, "ground_state": {"method": "r²SCAN", "program": "our DFT code", "energy_above_hull_meV_per_atom": 36, "magnetic_order": "ferrimagnetic", "kind_of_order_is_decided_in_this_method": false}, "notes_on_the_results": {"notes": ["The remaining notes are on the crystal's structure and ground state.", "The magnetic order is undecided, since the lowest states are too close to rank with confidence."]}, "run_times": {"this_property": ["Our DFT code, r²SCAN single point with Bader charges (6 atoms, 1,152 k-points, spin-polarised): 73 s on 4 vCPUs (AMD EPYC)."]}}